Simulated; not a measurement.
{"material": "amorphous Hf₆₂La₃₈ oxide", "family": "amorphous high-κ oxides", "design": {"base": "Hf", "second": "La", "second_percent": 38, "third": null, "third_percent": 0, "fourth": null, "fourth_percent": 0, "nitrogen": 0}, "nominal_atomic_percent": {"Hf": 22.06, "La": 13.52, "O": 64.41}, "method": "One cell of this glass, which learned potentials quenched from the melt and DFT then relaxed. One cell's values scatter about the glass's. Springs kept the hot anions from pairing. So fast a quench leaves more disorder than a real glass has, and the composition may really crystallise or unmix. VASP then calculated the cells in r²SCAN+rVV10 at one k-point, without spin. A cell counts as relaxed if no force is over 0.15 eV/Å. A learned potential proposes how the ions follow a strain or a field, and directions in which it slides are pinned. That can leave one cell's modulus a fifth too high. The moduli are Voigt's averages, an upper bound. Neighbours are counted within 1.32 times the cation's usual distance to its three nearest anions, and their means are over the cations. The mean bond length averages each kind of bond's median. The formation energy is from the elements' crystals and molecules, whose runs had their own cutoff and k-meshes, with no correction. The electrons' responses are plain r²SCAN's. The spectrum is of independent electrons on a finer mesh, with the empty bands raised by HSE06's shift. Tauc's line is fitted where α is 30,000 to 200,000 per cm, and no gap is given where it ends well below the cells' lowest transitions. The index is at 633 nm, from ε∞ in a finite field, with that spectrum's dispersion.", "check_against_measurements": {"summary": "Against measurements on dense films and bulk glasses of oxides and oxynitrides, this method's mean error, and its root-mean-square error in a change, were: density 1% low and 5% (45 cases); Young's modulus 18% low and 21% (29 cases); index 1% high and 3% (34 cases); dielectric constant κ 3% low and 37% (76 cases); Tauc gap 13% low and 23% (31 cases, and 1 with no value). Over amorphous materials of all sorts, they were 1% high and 2% for 50 bond lengths, and 1% high and 13% for 53 coordination numbers. No formation energy or thermal conductivity was compared.", "properties": {"density": {"bar": "met", "least_change_taken_as_resolved": "12%"}, "Young's modulus": {"bar": "missed, with an error in a change of 21% (23% among films), against a bar of 11% and 64% for predicting no change", "least_change_taken_as_resolved": "26%"}, "refractive index": {"bar": "missed, with an error in a change of 4.1% among films, against a bar of 3.5% and 19% for predicting no change", "least_change_taken_as_resolved": "7%"}, "dielectric constant κ": {"bar": "missed, with an error in a change of 37% (45% among films), against a bar of 15% and 90% for predicting no change", "least_change_taken_as_resolved": "57%"}, "Tauc gap": {"bar": "missed, with an error in a change of 23%, against a bar of 9% and 39% for predicting no change", "least_change_taken_as_resolved": "26%"}, "mean bond length": {"bar": "missed, with an error in a change of 2.7% among films, against a bar of 2% and 22% for predicting no change", "least_change_taken_as_resolved": "4%"}, "mean coordination number": {"bar": "missed, with an error in a change of 13% (15% among films), against a bar of 10% and 69% for predicting no change", "least_change_taken_as_resolved": "17%"}}}, "known_limit": "In the comparison with measurements, five of nine films with much La or Zr had a calculated κ of 1.6 to 1.8 times the measured one, though two of LaLuO₃ had a third too little. So a rise in κ that comes from adding either may not be real.", "atoms_in_the_cell": {"Hf": 23, "La": 14, "O": 67}, "density_g_per_cm3": 8.209, "youngs_modulus_gpa": 109.605, "mean_coordination": 6.595, "mean_bond_length_angstrom": 2.256, "formation_energy_ev_per_atom": -3.765, "bulk_modulus_gpa": 110.196, "shear_modulus_gpa": 41.074, "failures": [], "structure_from_the_learned_potential": {"cubic_cell_side_angstrom": 11.295, "positions_angstrom": {"Hf": [[6.542, 1.347, 7.932], [1.858, 2.139, 3.2], [9.995, 9.635, 10.972], [9.922, 3.217, 3.708], [5.198, 2.302, 0.013], [0.408, 6.442, 2.699], [9.228, 1.239, 0.344], [9.407, 10.127, 7.765], [7.064, 2.364, 2.983], [1.608, 7.914, 0.138], [7.171, 7.895, 8.978], [0.647, 7.795, 5.907], [10.945, 3.815, 0.539], [1.461, 9.871, 8.794], [4.321, 3.944, 3.117], [2.748, 4.511, 0.016], [8.691, 6.963, 1.008], [7.875, 11.253, 5.126], [3.78, 7.117, 4.557], [9.414, 5.58, 6.572], [4.388, 10.203, 10.282], [1.685, 1.067, 0.14], [4.628, 1.128, 4.874]], "La": [[2.774, 9.836, 2.826], [10.283, 9.583, 3.191], [10.72, 6.365, 9.386], [3.203, 6.615, 8.376], [1.422, 4.159, 5.965], [0.748, 0.207, 5.92], [7.504, 7.323, 4.379], [6.676, 10.32, 1.726], [10.238, 2.176, 8.521], [3.049, 1.842, 8.21], [4.692, 9.585, 6.831], [7.649, 4.441, 9.721], [5.665, 4.437, 6.479], [5.12, 6.92, 0.679]], "O": [[4.907, 2.124, 6.853], [10.624, 7.721, 0.127], [8.17, 3.967, 3.164], [9.661, 10.41, 5.689], [6.53, 2.099, 9.909], [9.809, 7.222, 2.774], [8.629, 1.566, 4.232], [3.295, 9.051, 0.45], [1.622, 0.413, 2.028], [9.838, 4.415, 8.227], [2.418, 3.977, 3.781], [2.558, 0.078, 9.898], [8.403, 6.441, 8.245], [3.444, 9.058, 8.86], [9.968, 7.277, 5.521], [3.968, 10.528, 4.708], [5.723, 2.983, 4.43], [0.719, 9.944, 10.808], [5.777, 3.289, 1.673], [7.226, 3.252, 7.706], [0.887, 9.465, 4.573], [8.435, 8.97, 0.868], [10.993, 4.564, 2.583], [4.145, 7.938, 2.823], [3.332, 4.505, 7.298], [6.145, 0.149, 6.14], [1.258, 7.827, 9.413], [4.694, 5.395, 4.478], [0.118, 9.057, 7.348], [5.554, 6.985, 8.273], [0.52, 6.125, 7.117], [1.563, 6.589, 4.329], [7.018, 6.952, 2.161], [3.178, 2.384, 10.756], [6.291, 0.494, 3.604], [0.962, 2.352, 7.363], [10.335, 4.218, 5.405], [2.457, 10.938, 7.302], [5.13, 0.053, 8.738], [3.116, 6.484, 10.709], [0.938, 4.372, 10.258], [0.001, 1.73, 10.78], [8.413, 0.665, 7.344], [2.801, 7.84, 6.256], [0.184, 1.93, 4.27], [5.423, 7.884, 5.346], [1.255, 5.969, 0.976], [9.222, 2.989, 10.6], [9.328, 8.699, 9.266], [11.115, 11.251, 8.277], [7.462, 9.298, 7.518], [10.04, 10.934, 1.307], [7.922, 9.711, 3.761], [10.09, 2.379, 1.783], [1.013, 8.385, 2.089], [3.882, 1.877, 2.954], [1.596, 3.023, 1.269], [4.869, 0.274, 0.469], [7.657, 5.485, 5.706], [3.796, 5.157, 1.66], [9.618, 5.326, 0.146], [7.313, 6.635, 10.75], [2.647, 1.626, 5.18], [5.977, 9.0, 10.537], [7.448, 1.187, 1.269], [9.073, 11.261, 10.034], [4.761, 4.27, 10.581]]}}, "structure_relaxed_by_dft": {"cubic_cell_side_angstrom": 11.294, "positions_angstrom": {"Hf": [[6.54, 1.338, 7.941], [1.853, 2.142, 3.187], [9.998, 9.644, 10.961], [9.908, 3.213, 3.705], [5.184, 2.299, 0.024], [0.412, 6.428, 2.699], [9.223, 1.235, 0.356], [9.418, 10.109, 7.737], [7.054, 2.356, 2.988], [1.612, 7.904, 0.136], [7.178, 7.895, 8.973], [0.647, 7.796, 5.899], [10.934, 3.81, 0.541], [1.466, 9.874, 8.79], [4.322, 3.953, 3.128], [2.745, 4.511, 0.023], [8.696, 6.975, 1.002], [7.87, 11.256, 5.132], [3.786, 7.125, 4.559], [9.436, 5.585, 6.576], [4.384, 10.206, 10.283], [1.674, 1.062, 0.136], [4.619, 1.136, 4.889]], "La": [[2.772, 9.828, 2.81], [10.276, 9.577, 3.186], [10.724, 6.341, 9.394], [3.205, 6.608, 8.373], [1.416, 4.141, 5.944], [0.76, 0.206, 5.918], [7.514, 7.313, 4.372], [6.655, 10.298, 1.736], [10.207, 2.166, 8.52], [3.035, 1.855, 8.207], [4.702, 9.582, 6.831], [7.642, 4.445, 9.734], [5.681, 4.438, 6.484], [5.121, 6.912, 0.658]], "O": [[4.915, 2.128, 6.876], [10.624, 7.728, 0.121], [8.161, 3.968, 3.143], [9.68, 10.424, 5.668], [6.51, 2.101, 9.912], [9.807, 7.213, 2.768], [8.625, 1.575, 4.243], [3.293, 9.047, 0.442], [1.634, 0.412, 2.025], [9.845, 4.409, 8.233], [2.406, 3.99, 3.754], [2.57, 0.078, 9.899], [8.423, 6.443, 8.256], [3.452, 9.058, 8.854], [9.961, 7.299, 5.514], [3.949, 10.538, 4.701], [5.718, 2.981, 4.444], [0.732, 9.949, 10.801], [5.759, 3.275, 1.687], [7.25, 3.238, 7.718], [0.899, 9.452, 4.561], [8.448, 8.99, 0.874], [10.985, 4.558, 2.577], [4.151, 7.934, 2.812], [3.331, 4.516, 7.279], [6.135, 0.159, 6.143], [1.266, 7.832, 9.405], [4.696, 5.402, 4.484], [0.132, 9.069, 7.333], [5.567, 6.957, 8.268], [0.49, 6.124, 7.107], [1.564, 6.577, 4.335], [7.014, 6.972, 2.145], [3.176, 2.386, 10.753], [6.29, 0.494, 3.62], [0.944, 2.347, 7.37], [10.327, 4.22, 5.399], [2.468, 10.948, 7.309], [5.145, 0.042, 8.751], [3.111, 6.482, 10.705], [0.923, 4.389, 10.264], [11.29, 1.727, 10.765], [8.408, 0.644, 7.332], [2.8, 7.84, 6.258], [0.187, 1.946, 4.277], [5.431, 7.897, 5.334], [1.263, 5.96, 0.979], [9.213, 2.991, 10.625], [9.33, 8.704, 9.254], [11.107, 11.24, 8.273], [7.452, 9.292, 7.504], [10.078, 10.937, 1.297], [7.92, 9.702, 3.781], [10.104, 2.365, 1.79], [1.007, 8.367, 2.084], [3.876, 1.88, 2.965], [1.59, 3.014, 1.259], [4.851, 0.264, 0.488], [7.669, 5.494, 5.725], [3.791, 5.148, 1.659], [9.61, 5.331, 0.159], [7.316, 6.643, 10.745], [2.646, 1.667, 5.196], [5.981, 8.994, 10.523], [7.441, 1.176, 1.283], [9.073, 11.274, 10.037], [4.772, 4.283, 10.603]]}}, "run_times": ["melt and quench on the learned potential PET-MAD-S 1.6 (with VASP's single points, to correct its pressure), 4 runs (101 to 104 atoms): 6,205 to 7,041 s each on 4 vCPUs (AMD EPYC).", "r²SCAN+rVV10 relaxation in VASP, 6 runs (101 to 104 atoms): 483 to 1,782 s each on 16 vCPUs (AMD EPYC, Intel Xeon).", "r²SCAN response to a field in VASP, 4 runs (101 to 104 atoms): 1,799 to 3,819 s each on 16 vCPUs (AMD EPYC, Intel Xeon).", "r²SCAN+rVV10 force constants in VASP, 4 runs (101 to 104 atoms): 1,276 to 2,203 s each on 16 vCPUs (AMD EPYC, Intel Xeon).", "r²SCAN+rVV10 elastic constants in VASP, 6 runs (101 to 104 atoms): 1,831 to 4,080 s each on 16 vCPUs (AMD EPYC, Intel Xeon).", "HSE06 levels in VASP, 4 runs (101 to 104 atoms): 395 to 624 s each on 16 vCPUs (AMD EPYC, Intel Xeon).", "r²SCAN optical spectrum in VASP, 4 runs (101 to 104 atoms): 821 to 1,471 s each on 16 vCPUs (AMD EPYC, Intel Xeon).", "melt and quench on the learned potential PET-MAD-S 1.6, 2 runs (104 atoms): 5,482 to 7,684 s each on 4 vCPUs (AMD EPYC, Intel Xeon)."]}